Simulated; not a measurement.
{"formula": "AgGaO2", "space_group": "R-3m", "property": "pair of antisites", "of": {"defect": "Ag and Ga on each other's sites", "charge": 0}, "method": {"name": "r²SCAN supercell, relaxed in a fixed cell", "program": "dft", "known_error": "It wasn't checked against measurement; in seven tests a larger cell changed it by up to 0.34 eV, and may change it by more where the two atoms aren't neighbours or leave their sites."}, "notes": ["Two nearby atoms of unlike elements, from among Ag and Ga, were exchanged in a supercell of 100 atoms that repeats every 10.6 Å, and all atoms were relaxed in the fixed cell.", "Only the neutral defect was calculated, though in a crystal with a gap a charged one may cost less.", "The remaining notes are on the crystal's structure and ground state.", "r²SCAN puts Cu's and Ag's filled d levels too high, so such a compound's gap is typically 0.8 to 1.5 eV too narrow, and can close."], "structure": {"cell": {"a": 2.984, "c": 18.626}, "sites": [["Ag", "3a", 0, 0, 0], ["Ga", "3b", 0, 0, 0.5], ["O", "6c", 0, 0, 0.1128]], "relaxed_in": "r²SCAN", "starting_structure": "a calculated one from the Open Quantum Materials Database"}, "values": {"energy_to_exchange_two_nearby_atoms_eV": 5.32}, "ground_state": {"method": "r²SCAN", "program": "dft", "energy_above_hull_meV_per_atom": 0, "magnetic_order": "none"}, "notes_on_the_results": {"notes": ["The pair is Ag–Ga (3.55 Å), whose exchange takes 5.32 eV.", "The mean distance to the atoms that were nearest to each site goes from 2.10 to 1.89 Å with Ga on Ag's site and from 1.99 to 2.25 Å with Ag on Ga's site. The distances that shorten by 0.4 Å or more, to under 3.6 Å, are 2 Ag–O from 3.65 to 3.15 Å.", "The exchanged atoms' moments: Ag +0.4 μB, against +0.0 on its own site. Each is counted in a sphere whose size follows the atom's shortest bond, so part of a change can come from that. It has a moment of 1.97 μB. The crystal's gap in r²SCAN is 1.10 eV, and the swap leaves 2.0 electrons in it, about 0.2 eV above the valence band, and 1.0 electrons in it, about 0.7 eV above the valence band (from 0.5 to 1.1 eV in this cell).", "A learned potential (PET-OMat) gave DFT its first guess, and found no other low minimum by pushing the atoms around this pair, leaving aside any in which it goes back."]}, "run_times": {"this_property": ["The learned potential PET-OMat, relaxations of a supercell with an antisite pair (100 atoms, 1 defect position): 65 s on 16 vCPUs (AMD EPYC).", "r²SCAN relaxation in a fixed cell, 3 runs (100 atoms, 4 k-points): from 4.0 min (4 steps) to 19 min (spin-polarised, 10 steps) on 16 vCPUs, summing to 32 min.", "r²SCAN single point, 2 runs (100 atoms, spin-polarised): 2.1 min (4 k-points) and 9.4 min (3×3×3 k-mesh) on 16 vCPUs.", "r²SCAN single point, 2 runs (4 atoms): 2 s (100 k-points) and 2 s (675 k-points) on 4 vCPUs (AMD EPYC).", "Together these used 12 vCPU-hours.", "Its runs, timed or not, include those on the perfect crystal."]}}